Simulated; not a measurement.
{"formula": "Th7Co3", "space_group": "P6_3mc", "property": "plasma frequency and Fermi velocity", "method": {"name": "r²SCAN", "program": "The DFT code and BoltzTraP2 26.3.1", "known_error": "In our tests on 28 metals, its plasma frequencies missed the measured ones by 13% in the median and were mostly too high, most of all in the magnets Fe and FeSn, at 1.7 and 2.6 times the measured."}, "notes": ["BoltzTraP2 interpolated the bands from 1650 irreducible k-points. The sums over the Fermi surface are at 300 K, without spin–orbit coupling. The plasma frequency is Drude's, unscreened. All electrons are taken to have one mean free path λ, which isn't calculated. Correlations that make electrons heavier are left out."], "structure": {"cell": {"a": 9.696, "c": 6.206}, "sites": [["Th", "2b", "1/3", "2/3", 0], ["Th", "6c", 0.1254, 0.8746, 0.2031], ["Th", "6c", 0.4557, 0.5443, 0.5056], ["Co", "6c", 0.184, 0.816, 0.7481]], "relaxed_in": "r²SCAN", "starting_structure": "a measured one from the Crystallography Open Database"}, "values": {"plasma_frequency_eV": 2.0, "rms_fermi_velocity_1e5_m_per_s": 1.85, "resistivity_times_mean_free_path_1e-16_ohm_m2": 24.7, "lowest_plasma_frequency_eV": 1.84, "highest_plasma_frequency_eV": 2.08, "resistivity_times_mean_free_path_along_best_axis_1e-16_ohm_m2": 23.6, "resistivity_times_mean_free_path_along_worst_axis_1e-16_ohm_m2": 27.3}, "ground_state": {"method": "r²SCAN", "program": "dft", "energy_above_hull_meV_per_atom": 0, "magnetic_order": "none"}, "notes_on_the_results": {"notes": ["The plasma frequency is 2.08 eV in the ab plane and 1.84 along c, with a root mean square of 2.00. On their own k-mesh, these sums have 1.13 states per eV and atom at the Fermi level.", "The resistivity times λ is 23.6 × 10⁻¹⁶ Ω m² in the ab plane and 27.3 along c, with a harmonic mean of 24.7."]}, "run_times": {"this_property": ["r²SCAN single point with band energies, 13 runs (20 atoms, 112 k-points): from 27 s (bands at 25 k-points) to 3.4 min (bands at 550 k-points) on 16 vCPUs, summing to 29 min.", "BoltzTraP2, band interpolation and Boltzmann transport, 6 runs (20 atoms): from 3 s (14 bands, 25 irreducible k-points) to 39 s (15 bands, 1,650 irreducible k-points) on 4 vCPUs (AMD EPYC), summing to 66 s.", "Together these used 7.8 vCPU-hours."]}}